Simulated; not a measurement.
{"formula": "Tb16B4Br23", "space_group": "C2/m", "property": "surface energy and work function", "of": {"face": "(1 1 0)", "terminations": ["4 Br (out of 9 Br), with 5 Tb at 1.88 Å beneath it as cut", "5 Br (out of 9 Br), with 5 Tb at 1.88 Å beneath it as cut"]}, "method": {"name": "r²SCAN+rVV10 on a slab", "program": "our DFT code", "known_error": "In our r²SCAN tests on four faces of Fe and Ni, work functions were 0.25 to 1.0 eV too low, and Fe's mean surface energy matched measurement; other magnets' are untested."}, "notes": ["The slab was started in the crystal's magnetic order, and no other was tried at the face.", "The surface stress is rough: in our test on one face of a metal, it went from 0.8 to 1.9 N/m with the mesh and the thickness.", "The cut isn't flat, but goes round some atoms.", "The cut breaks 8.1 Tb–Br (2.91 to 3.05 Å) bonds per nm², for the two new faces together.", "The slab's two sides differ, so its energy and stress are their means, and any pair of numbers is in the order of the terminations.", "The slab is bare and stoichiometric. A learned potential (PET-OMat) chose its cut and starting positions, from which r²SCAN+rVV10 relaxed it, with its middle held. A reconstruction may have been missed, and no other thickness was tried.", "The remaining notes are on the crystal's structure and ground state.", "Tb is calculated as trivalent, with its 4f electrons held in the core, so their moment and levels are left out. Its PAW file is pslibrary's, regenerated with an added f projector that was set by agreement with VASP.", "Without a U, r²SCAN+rVV10 can turn an insulating oxide or halide with moments into a metal.", "r²SCAN+rVV10 can give a metal moments that are too large, or that the real one lacks, and can choose the wrong order."], "caution": "Some of these results are doubtful; see the notes after them.", "values": {"mean_surface_energy_J_per_m2": 0.41, "work_function_eV": [3.61, 4.14], "mean_tensile_surface_stress_averaged_over_directions_N_per_m": 0.1, "outer_atoms_move_out_from_slab_middle_A": [{"Br": 0.03}, {"Br": {"least": -0.1, "greatest": 0.03}}]}, "structure": {"cell": {"a": 17.463, "b": 11.994, "c": 11.891, "beta": 104.07}, "sites": [["Tb", "4i", 0.1859, 0, 0.7249], ["Tb", "4i", 0.4947, 0, 0.8479], ["Tb", "8j", 0.0007, 0.1918, 0.8463], ["Tb", "8j", 0.1499, 0.3496, 0.0625], ["Tb", "8j", 0.1624, 0.3513, 0.3744], ["B", "4g", 0, 0.3292, 0], ["B", "4i", 0.332, 0, 0.7705], ["Br", "2a", 0, 0, 0], ["Br", "4i", 0.0096, 0, 0.6836], ["Br", "4i", 0.3303, 0, 0.1163], ["Br", "4i", 0.3341, 0, 0.4432], ["Br", "8j", 0.0051, 0.3347, 0.6603], ["Br", "8j", 0.1662, 0.1616, 0.225], ["Br", "8j", 0.1677, 0.1704, 0.5552], ["Br", "8j", 0.1711, 0.168, 0.8945]], "relaxed_in": "r²SCAN+rVV10", "starting_structure": "a measured one from the Crystallography Open Database", "slab": {"atoms": 86, "thickness_A": 19.6, "surface_cell": {"a": 10.59, "b": 11.89, "gamma": 101.6}}}, "ground_state": {"method": "r²SCAN+rVV10", "program": "our DFT code", "energy_above_hull_meV_per_atom": 1, "magnetic_order_without_4f_moments": "ferromagnetic", "kind_of_order_is_decided_in_this_method": false}, "notes_on_the_results": {"notes": ["Relaxing moves Br atoms by up to 1.7 Å, so the values are of a face that has rearranged, and may no longer end as it was cut.", "Another cut of this face gives 0.45 J/m², as the mean of its two sides.", "The remaining notes are on the crystal's structure and ground state.", "The magnetic order is undecided, since a rougher run with opposed spins, which are slight within the atomic spheres, ended near or below parallel spins and wasn't followed up."]}, "run_times": {"this_property": ["The learned potential PET-OMat, first guess at the structure, which DFT may not use (43 atoms): 9 s on 4 vCPUs (Intel Xeon).", "The learned potential PET-OMat, screening and relaxations of candidate slabs, 4 runs: from 2.6 min (at most 96 atoms, 1 face) to 7.4 min (at most 172 atoms, 2 faces) on 16 vCPUs (AMD EPYC), summing to 20 min.", "Our DFT code, r²SCAN+rVV10 relaxation in a fixed cell (43 atoms, 16 k-points, spin-polarised, cell with vacuum, 4 steps): 1.7 min on 16 vCPUs (AMD EPYC).", "Our DFT code, r²SCAN+rVV10 relaxation in a fixed cell, 4 runs (86 atoms, spin-polarised, cell with vacuum): from 13 min (16 k-points, 5 steps) to 24 min (16 k-points, 9 steps) on 32 vCPUs (Intel Xeon), summing to 78 min.", "Our DFT code, r²SCAN+rVV10 single point, 4 runs (43 atoms, spin-polarised): from 1.9 min (36 k-points, cell with vacuum) to 5.2 min (210 k-points) on 16 vCPUs (AMD EPYC), summing to 15 min.", "Our DFT code, r²SCAN+rVV10 single point, 4 runs (86 atoms, spin-polarised, cell with vacuum): from 20 min (24 k-points) to 39 min (30 k-points) on 32 vCPUs (Intel Xeon), summing to 1.8 h.", "Together these used 110 vCPU-hours.", "These runs were for 5 cuts of its faces together."]}}